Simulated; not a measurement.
{"formula": "SrGaPO", "space_group": "P6_3mc", "property": "band gap under pressure", "method": {"name": "r²SCAN, from cells of slightly less and more volume with the shape and atoms relaxed, at 0 K", "program": "dft", "known_error": "In our tests of r²SCAN on nine mostly stiff crystals without moments, the gap's dE/d ln V was on average 1.0 eV from the measured one and its dE/dP 7 meV per GPa, though a soft crystal's error per GPa can be many times that."}, "notes": ["The remaining notes are on the crystal's structure and ground state.", "The gap in r²SCAN is typically 20 to 30% too narrow, by our tests."], "caution": "Some of these results are doubtful; see the notes after them.", "values": {"gap_slope_with_pressure_meV_per_GPa": null, "gap_slope_with_log_volume_eV": null, "least_direct_gap_slope_with_log_volume_eV": -3.74, "hydrostatic_bulk_modulus_GPa": 72.0}, "structure": {"cell": {"a": 3.932, "c": 11.705}, "sites": [["Sr", "2b", "1/3", "2/3", 0], ["Ga", "2a", 0, 0, 0.2289], ["P", "2b", "1/3", "2/3", 0.2979], ["O", "2a", 0, 0, 0.0703]], "relaxed_in": "r²SCAN", "starting_structure": "a guess, made by putting other elements into another crystal's structure, and relaxing or resizing it with learned potentials"}, "ground_state": {"method": "r²SCAN", "program": "dft", "energy_above_hull_meV_per_atom": 0, "band_gap_eV": 2.38, "magnetic_order": "none"}, "notes_on_the_results": {"notes": ["With 2% less and more volume (steps of 0.02 in ln V), and the shape and atoms relaxed, the pressure changes by +1.51 and −1.37 GPa, which is a bulk modulus of 72.0 GPa. Each 1% of volume changes a by 0.27% and c by 0.46%.", "The r²SCAN gap changes by +2 meV when squeezed and by −40 meV when stretched. Those make no single slope, as the bottom of the conduction bands moves to another k-point when stretched. The squeezed side alone gives a dE/d ln V of −0.11 eV and the stretched side −2.01, and neither counts as a result.", "The least direct gap changes by +74 meV when squeezed and by −76 meV when stretched, so its dE/d ln V is −3.74 eV and its dE/dP is 52.0 meV per GPa."]}, "run_times": {"this_property": ["r²SCAN relaxation in a fixed cell, 5 runs (8 atoms, 400 k-points): from 17 s (1 step) to 37 s (4 steps) on 4 vCPUs (AMD EPYC), summing to 2.5 min.", "r²SCAN single point with band energies, 3 runs (8 atoms, 72 k-points, bands at 38 k-points): 13 to 18 s each on 4 vCPUs (AMD EPYC), summing to 45 s.", "Together these used 13 vCPU-minutes."]}}